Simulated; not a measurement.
{"formula": "SbO2", "space_group": "Pna2_1", "property": "Pockels effect", "method": {"name": "r²SCAN perturbation theory for χ⁽²⁾, the Raman tensors, the Born charges and the vibrations at Γ, in a clamped cell at 0 K and at low optical frequency", "program": "The DFT code, with our own scripts for combining those by Veithen, Gonze and Ghosez's formula", "known_error": "In our tests on ten bulk crystals with gaps over 1.5 eV in r²SCAN, a main entry was typically 16% from the measured one and 0.6 to 1.3 times it, but three or four times off against films of AlN and GaN, and other entries were rougher."}, "notes": ["r is in Voigt's notation, with x, y and z along a, b and c. Symmetry gives the entries that aren't listed, and all change sign in the inverted crystal.", "Each largest value is over all polarisations of the light and directions of the field. The field's sense, which isn't given, is the one that makes r positive, and its parts' signs follow that.", "A field E changes the refractive index n by −n³rE/2.", "The values leave out spin–orbit coupling.", "The remaining notes are on the crystal's structure and ground state.", "The gap in r²SCAN is typically 20 to 30% too narrow, by our tests."], "values": {"largest_r_pm_per_V": 1.83, "largest_n3r_pm_per_V": 20.3, "largest_n3r_over_the_permittivity_along_the_field_pm_per_V": 1.04, "of_the_largest_r": {"light_polarised": "at θ = 42° from z and φ = 0° from x", "field": "at θ = 73° from z and φ = 180° from x", "electrons_part_pm_per_V": 0.2, "ions_part_pm_per_V": 1.63, "clamped_permittivity_along_the_field": 19.7, "vibrations_that_give_most": [{"frequency_cm-1": 92, "part_pm_per_V": 1.22, "kinetic_energy": "68% on Sb and 32% on O"}, {"frequency_cm-1": 338, "part_pm_per_V": 0.48, "kinetic_energy": "86% on O and 14% on Sb"}]}, "r_pm_per_V": {"r51": -1.76, "r23": 1.27, "r33": 1.05, "r42": 0.38, "r13": -0.13}, "electrons_parts_pm_per_V": {"r51": -0.25, "r23": 0.02, "r33": -0.09, "r42": 0.02, "r13": -0.25}, "ions_parts_pm_per_V": {"r51": -1.51, "r23": 1.25, "r33": 1.14, "r42": 0.36, "r13": 0.13}, "refractive_indices_for_light_polarised": {"along a": 2.232, "along b": 2.11, "along c": 2.23}}, "measured": ["Measured: refractive index 2 (cervantite, at 589 nm).", "Measured: refractive index 2 (cervantite, at 589 nm, single value listed)."], "structure": {"cell": {"a": 5.458, "b": 4.839, "c": 11.852}, "sites": [["Sb", "4a", 0.0228, 0.0378, 0], ["Sb", "4a", 0.1303, 0.5011, 0.2485], ["O", "4a", 0.0772, 0.8011, 0.8051], ["O", "4a", 0.1502, 0.6658, 0.4064], ["O", "4a", 0.1537, 0.2976, 0.6925], ["O", "4a", 0.1811, 0.34, 0.0942]], "relaxed_in": "r²SCAN", "starting_structure": "a measured one from the Crystallography Open Database"}, "ground_state": {"method": "r²SCAN", "program": "dft", "energy_above_hull_meV_per_atom": 0, "magnetic_order": "none"}, "notes_on_the_results": {"notes": ["The electrons' response keeps r²SCAN's own gap, which is about 2.6 eV on its k-mesh, though a mesh can miss the band edges. The cell is clamped, as above its acoustic resonances, so the part that a piezoelectric strain adds is left out.", "The product n³r is largest for about the same light and field as r.", "The ratio of n³r to the clamped permittivity along the field is largest for about the same light and field as r."]}, "run_times": {"this_property": ["r²SCAN DFPT Raman tensors and χ⁽²⁾ with their ground state (24 atoms, 50 k-points, further k-points of its own for the field's response): 2.4 min on 16 vCPUs (AMD EPYC).", "r²SCAN DFPT Γ-point phonons, permittivity and Born charges with their ground state (24 atoms, 48 k-points, further k-points of its own for the field's response): 94 s on 16 vCPUs (AMD EPYC).", "Together these used 63 vCPU-minutes."]}}